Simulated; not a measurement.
{"formula": "Hg4TeSe3", "space_group": "Pmn2_1", "property": "orbital make-up of the electronic states", "method": {"name": "r²SCAN+rVV10, with Löwdin's projections of the states", "program": "our DFT code", "known_error": "In our tests on 61 crystals, our DFT code and VASP agreed within 0.05 eV on a centre and 1 point on a share nine times in ten, but another choice of orbitals often changes a share by 10 to 60% of itself, and typically moves a centre by 0.1 eV, or by 0.3 for an early metal's d and 0.7 for a metal's p."}, "notes": ["Our DFT code projects the states on free atoms' orbitals, made orthogonal by Löwdin's method, and our own script averages over energy, so counts and shares are approximate.", "A shell's centre is the mean energy of the middle 80% of its filled states, over all its element's atoms, and its marks are the means around their 10% and 90% points. Its count includes its share of the bonds, so a formally empty shell has one too.", "Energies are from the Fermi level, and states are counted down to −17 eV. A shell may have gaps between its marks, so its centre is a mean and needn't be a level. Weight in a distant band can pull a mark far out, and the centre too.", "Densities of states are of both spins, and are converged to about 5%, except beside narrow peaks and in dips. Those at the Fermi level are averaged over about 0.1 eV, so beside a steep edge they take in its tail.", "The rest of the states lies in shells that aren't named, such as most elements' outer s, or in no orbital, as between the atoms. Most metals' empty p shells aren't projected on, so their neighbours' counts and shares take in part of that weight.", "These states are calculated without spin–orbit coupling, which would split Hg 5d, Se 4p and Te 5p.", "The remaining notes are on the crystal's structure and ground state.", "The ground state's band edges weren't searched for again with spin–orbit coupling, so its gap with that may be too wide. The ground state's two gaps alone don't show whether spin–orbit coupling has inverted the bands."], "caution": "The crystal's structure or ground state is in some doubt; see the notes after the results.", "structure": {"cell": {"a": 8.812, "b": 7.63, "c": 7.231}, "sites": [["Hg", "2a", 0, 0.1567, 0], ["Hg", "2a", 0, 0.8169, 0.4821], ["Hg", "4b", 0.2425, 0.661, 0.9761], ["Te", "2a", 0, 0.1645, 0.6102], ["Se", "2a", 0, 0.825, 0.1116], ["Se", "4b", 0.2473, 0.3343, 0.1078]], "relaxed_in": "r²SCAN+rVV10", "starting_structure": "a calculated one from the Alexandria database"}, "values": {"filled_shells": {"Hg 5d": {"electrons_per_atom": 10.0, "centre_eV": -6.8, "lower_mark_eV": -7.2, "upper_mark_eV": -5.6}, "Te 5s": {"electrons_per_atom": 1.9, "centre_eV": -11.2, "lower_mark_eV": -11.5, "upper_mark_eV": -6.7}, "Te 5p": {"electrons_per_atom": 4.8, "centre_eV": -2.29, "lower_mark_eV": -6.1, "upper_mark_eV": -0.7}, "Se 4p": {"electrons_per_atom": 5.0, "centre_eV": -2.68, "lower_mark_eV": -6.5, "upper_mark_eV": -0.9}}, "states_at_the_fermi_level_per_eV_per_atom": 0.005, "mean_states_per_eV_per_atom_in_ranges_from_the_fermi_level": {"−1.5 to 0 eV": 0.61, "−0.3 to 0 eV": 0.12, "0 to 0.3 eV": 0.001, "0 to 1.5 eV": 0.035}, "shares_at_the_fermi_level_percent": {"Se 4p": 62, "Te 5p": 25, "Hg 5d": 11, "the rest": 2}, "states_at_the_fermi_level_per_eV_per_atom_of_its_element": {"Hg 5d": 0.001, "Te 5s": 0.0, "Te 5p": 0.011, "Se 4p": 0.009}}, "ground_state": {"method": "r²SCAN+rVV10", "program": "our DFT code", "energy_above_hull_meV_per_atom": 27, "magnetic_order": "none"}, "notes_on_the_results": {"notes": ["Within 1.5 eV of the Fermi level the density of states, per eV and atom and averaged over about 0.1 eV, is highest (1.16) at −1.40 eV. It stays above half of that from −2.58 to −0.73 eV. Within 1.5 eV of the Fermi level it is lowest (0.002) at +0.15 eV.", "The remaining notes are on the crystal's structure and ground state.", "The ground state's bands, in r²SCAN+rVV10, touch or overlap only slightly, and that functional can close a real gap."]}, "run_times": {"this_property": ["Our DFT code, r²SCAN+rVV10 single point with density of states (16 atoms, 100 k-points, 648-point k-mesh for the density of states): 89 s on 16 vCPUs (AMD EPYC)."]}}